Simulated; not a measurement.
{"formula": "Ti4Fe", "space_group": "I4/mmm", "property": "relaxed structure and formation energy", "method": {"name": "r²SCAN", "program": "dft", "known_error": "On alloys and other crystals with few anions or none in our tests, it missed measured formation enthalpies by 0.05 eV per atom and volumes by 1.5% on average. Its competing phases and elements may have used any of our builds. Put on one zero, their energies agreed within 0.13 meV per atom in nine of ten, but about one magnetic run in fifty ended in another state."}, "notes": ["A learned potential took the relaxation's first steps, and DFT finished it. No distortion of lower symmetry was looked for, except any that an order of spins or orbitals brings, so the crystal may be unstable against one.", "The hull is built from a list of measured and predicted phases of these elements, in the same method. Most of those were relaxed by a learned potential and then loosely by DFT, which in a few left the potential's cell as it was.", "In our tests the cohesive energies of 22 transition metals missed by 0.4 eV per atom on average, and a compound carries its elements' errors in proportion.", "The states at the Fermi level are averaged over about 0.1 eV.", "A label such as Ti1 counts that element's sites, in the structure's order.", "The formation energy is relative to ω-Ti (lower in r²SCAN than its usual form) and ferromagnetic bcc Fe.", "r²SCAN puts the magnetic metals Cr, Fe and Co too low in energy beside many of their compounds, so one that has been made can seem unstable, most of all where that element is among its competing phases. In our tests, the formation energies of CoSb, Co₂P, Zr₂Co, HfCo₂, FeGe, FeSi and Cr₃Si lay about 0.1 to 0.2 eV per atom above measured ones, but those of Pt's alloys with Cr or Fe (CrPt₃, FePt, FePt₃ and Fe₃Pt) lay about as far below."], "caution": "Some of these results are doubtful; see the notes after them.", "values": {"formation_energy_eV_per_atom": -0.03, "energy_above_hull_meV_per_atom": 61, "cohesive_energy_eV_per_atom": 4.71, "band_gap_eV": 0.0, "states_at_fermi_level_per_eV_per_atom": 0.86, "unenhanced_sommerfeld_coefficient_mJ_per_K2_per_mol_of_atoms": 2.02, "density_g_per_cm3": 5.33, "volume_Å3_per_atom": 15.42, "magnetic_order": "antiferromagnetic", "kind_of_order_is_decided_in_this_method": false, "net_moment_μB_per_formula_unit": 0.0, "dimensions_of_bonding": 3, "is_polar": false, "nearest_neighbours_Å": {"Ti–Fe": 2.55, "Ti–Ti": 2.84}, "neighbours": {"Ti1": "12 Ti (4 at 2.84, 4 at 2.92 and 4 at 2.97 Å)", "Ti2": "4 Fe at 2.55 Å and 9 Ti (4 at 2.84, 1 at 2.92 and 4 at 2.97 Å)", "Fe": "8 Ti at 2.55 Å and 4 Fe at 2.97 Å"}, "lowest_mixture_of_other_formulas": [{"formula": "Ti", "share_of_atoms": 0.6}, {"formula": "TiFe", "space_group": "Pm-3m", "share_of_atoms": 0.4, "formation_energy_eV_per_atom": -0.228, "structure_is_from": "the Materials Project"}], "energy_above_that_mixture_meV_per_atom": 61}, "structure": {"cell": {"a": 2.967, "c": 17.517}, "sites": [["Ti", "4e", 0, 0, 0.1921], ["Ti", "4e", 0, 0, 0.4168], ["Fe", "2a", 0, 0, 0]], "relaxed_in": "r²SCAN", "before_relaxation": {"source": "a calculated one from the Alexandria database", "space_group": "I4/mmm", "cell": {"a": 2.967, "c": 17.599}, "sites": [["Ti", "4e", 0, 0, 0.1923], ["Ti", "4e", 0, 0, 0.4165], ["Fe", "2a", 0, 0, 0]]}}, "notes_on_the_results": {"notes": ["Another structure of this formula, one from Alexandria in space group I4/m, lies 19 meV per atom below the crystal. That structure has a formation energy of −0.050 eV per atom and 15.5 Å³ per atom, and is listed with 5 atoms in its primitive cell. On its own mesh of k-points, that structure's gap is zero in r²SCAN.", "The magnetic order is undecided, since the lowest states are too close to rank with confidence. DFT often gives a metal weak moments that the real one lacks, so this one's may not be real."]}, "run_times": {"relaxation_and_ground_state": ["The learned potential PET-OMat, first guess at the structure, which DFT may not use (5 atoms): 11 s on 4 vCPUs (Intel Xeon).", "r²SCAN single point, 10 runs: from 6 s (5 atoms, 784 k-points, light settings) to 51 s (5 atoms, 1,152 k-points, spin-polarised) on 4 vCPUs, summing to 2.9 min.", "r²SCAN single point, 7 runs (spin-polarised): from 8 s (10 atoms, 576 k-points) to 41 s (10 atoms, 400 k-points, light settings) on 16 vCPUs, summing to 2.4 min.", "r²SCAN relaxation (5 atoms, 675 k-points, 6 steps): 16 s on 4 vCPUs (Intel Xeon).", "r²SCAN relaxation, 7 runs (spin-polarised): from 15 s (10 atoms, 280 k-points, 8 steps) to 30 s (10 atoms, 242 k-points, 15 steps) on 16 vCPUs (AMD EPYC), summing to 2.2 min.", "r²SCAN single point, 3 runs (5 atoms, spin-polarised, light settings): from 15 s (675 k-points) to 30 s (784 k-points) on 4 vCPUs, summing to 61 s.", "r²SCAN single point with band energies (10 atoms, 576 k-points, bands at 254 k-points, spin-polarised): 20 s on 16 vCPUs (AMD EPYC).", "Together these used 98 vCPU-minutes."]}}